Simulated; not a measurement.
{"formula": "GdZnGa", "space_group": "P6_3/mmc", "property": "surface energy and work function", "of": {"face": "(1 0 -1 2)", "termination": "ZnGa, with 2 Gd at 0.44 Å beneath it as cut"}, "method": {"name": "r²SCAN on a slab", "program": "dft", "known_error": "In our r²SCAN tests on four faces of Fe and Ni, work functions were 0.25 to 1.0 eV too low, and Fe's mean surface energy matched measurement; other magnets' are untested."}, "notes": ["The slab was started in the crystal's magnetic order, and no other was tried at the face.", "The surface stress is rough: in our test on one face of a metal, it went from 0.8 to 1.9 N/m with the mesh and the thickness.", "The moments are sizes, for each element's outermost atoms, however deep those lie. Each is within a sphere whose radius is about 0.4 of its atom's shortest bond, so a change in that bond at the face changes the value by that alone.", "The cut breaks 12.9 Gd–Ga (3.13 Å), 12.9 Gd–Zn (3.13 Å), 4.3 Gd–Gd (3.65 Å) and 4.3 Zn–Ga (2.54 Å) bonds per nm², for the two new faces together.", "The slab is bare and stoichiometric. A learned potential (PET-OMat, with Tb for Gd) chose its cut and starting positions, from which r²SCAN relaxed it, with its middle held. A reconstruction may have been missed, and no other thickness was tried.", "The remaining notes are on the crystal's structure and ground state.", "A real form can lie above another if it is made at high pressure or temperature. DFT can also misrank two forms, as r²SCAN puts rutile above anatase, and hcp Co above bcc.", "r²SCAN can choose the wrong magnetic order in a metal."], "caution": "Some of these results are doubtful; see the notes after them.", "values": {"surface_energy_J_per_m2": 1.16, "work_function_eV": 3.6, "tensile_surface_stress_averaged_over_directions_N_per_m": 0.7, "outer_atoms_move_out_from_slab_middle_A": {"Zn": -0.32, "Ga": -0.23}, "moment_within_spheres_of_topmost_atoms_μB": {"Gd": 7.15}, "their_moment_within_spheres_in_the_crystal_μB": {"Gd": 7.2}}, "structure": {"cell": {"a": 4.406, "c": 7.296}, "sites": [["Gd", "2a", 0, 0, 0], ["Zn", "2c", "1/3", "2/3", 0.25], ["Ga", "2d", "1/3", "2/3", 0.75]], "relaxed_in": "r²SCAN", "starting_structure": "a calculated one from the Materials Project", "slab": {"atoms": 24, "thickness_A": 10.5, "surface_cell": {"a": 4.41, "b": 10.56, "gamma": 90.0}}}, "ground_state": {"method": "r²SCAN", "program": "dft", "energy_above_hull_meV_per_atom": 19, "magnetic_order": "ferromagnetic"}, "notes_on_the_results": {"notes": ["Relaxed in a learned potential, the crystal itself gains a little by distorting, which may have lowered this surface energy by up to 0.05 J/m².", "The remaining notes are on the crystal's structure and ground state.", "The crystal lies 19 meV per atom above another structure of this formula, one built by analogy with a form of ErZnGa, in space group P6_3mc."]}, "run_times": {"this_property": ["The learned potential PET-OMat, first guess at the structure, which DFT may not use (6 atoms): 8 s on 4 vCPUs (AMD EPYC).", "The learned potential PET-OMat, screening and relaxations of candidate slabs, 3 runs (at most 96 atoms): from 26 s (1 face) to 3.0 min (13 faces) on 16 vCPUs (Intel Xeon), summing to 4.1 min.", "r²SCAN relaxation in a fixed cell (24 atoms, 36 k-points, spin-polarised, cell with vacuum, 4 steps): 67 s on 16 vCPUs (AMD EPYC).", "r²SCAN relaxation in a fixed cell (12 atoms, 81 k-points, spin-polarised, cell with vacuum, 5 steps): 2.7 min on 4 vCPUs (Intel Xeon Platinum 8375C).", "r²SCAN single point (24 atoms, 78 k-points, spin-polarised, cell with vacuum): 6 s on one H100 GPU.", "r²SCAN single point (6 atoms, 1,950 k-points, spin-polarised): 66 s on 16 vCPUs (AMD EPYC).", "r²SCAN single point, 2 runs (spin-polarised): 25 s (6 atoms, 1,521 k-points) and 72 s (12 atoms, 169 k-points, cell with vacuum) on 4 vCPUs (Intel Xeon 6975P-C).", "r²SCAN relaxation in a fixed cell, 2 runs (18 atoms, 45 k-points, spin-polarised, cell with vacuum): 28 s (4 steps) and 45 s (5 steps) on 16 vCPUs (AMD EPYC).", "r²SCAN single point, 2 runs (18 atoms, 104 k-points, spin-polarised, cell with vacuum): 56 to 69 s each on 16 vCPUs (AMD EPYC).", "r²SCAN single point (6 atoms, 1,768 k-points, spin-polarised): 2.3 min on 4 vCPUs (AMD EPYC).", "Together these used 3.0 vCPU-hours and 6 s of an H100.", "These runs were for 4 cuts of its faces together."]}}